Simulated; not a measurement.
{"formula": "C26H22Br2N2O4", "space_group": "P-1", "property": "spin–orbit splittings at the band edges", "method": {"name": "r²SCAN with spin–orbit coupling", "program": "dft", "known_error": "In our tests on 11 semiconductors with no atom heavier than tellurium, r²SCAN's split-off energies were typically 5% under the measured ones (in Carrier and Wei, arXiv:cond-mat/0403409), while its gaps are usually too narrow, and its spin splittings have had only one test against measurement (Sakano et al., arXiv:1205.3005)."}, "notes": ["The bands, and so the gap, were made self-consistent with spin–orbit coupling, with no atom moved.", "The crystal has an inversion, which with time reversal keeps every level twofold, so no band's spins are split.", "Coordinates of k are in the reciprocal axes of the conventional cell.", "The remaining notes are on the crystal's structure and ground state.", "In a crystal of molecules, the gap in r²SCAN+rVV10 was typically 35 to 45% narrower than by G₀W₀ in our tests."], "structure": {"cell": {"a": 6.992, "b": 7.424, "c": 11.077, "alpha": 95.22, "beta": 93.64, "gamma": 103.07}, "sites": [["C", "2i", 0.0036, 0.1484, 0.1379], ["C", "2i", 0.0509, 0.5822, 0.9687], ["C", "2i", 0.0758, 0.2891, 0.0655], ["C", "2i", 0.1178, 0.0271, 0.1682], ["C", "2i", 0.1814, 0.5356, 0.6405], ["C", "2i", 0.2638, 0.299, 0.0274], ["C", "2i", 0.2819, 0.4101, 0.6843], ["C", "2i", 0.2902, 0.6971, 0.6016], ["C", "2i", 0.369, 0.1722, 0.0624], ["C", "2i", 0.4018, 0.6839, 0.2626], ["C", "2i", 0.4084, 0.3925, 0.3541], ["C", "2i", 0.487, 0.4456, 0.6881], ["C", "2i", 0.4943, 0.735, 0.6029], ["H", "2i", 0.0224, 0.5067, 0.6391], ["H", "2i", 0.0674, 0.9161, 0.2243], ["H", "2i", 0.1093, 0.5341, 0.8855], ["H", "2i", 0.1416, 0.8669, 0.8293], ["H", "2i", 0.1773, 0.6644, 0.0288], ["H", "2i", 0.2, 0.2834, 0.7155], ["H", "2i", 0.2493, 0.366, 0.3519], ["H", "2i", 0.329, 0.4021, 0.9695], ["H", "2i", 0.4246, 0.1381, 0.4285], ["H", "2i", 0.4236, 0.9095, 0.1837], ["H", "2i", 0.5158, 0.1776, 0.034], ["O", "2i", 0.2223, 0.6574, 0.2618], ["O", "2i", 0.4872, 0.1732, 0.7821], ["N", "2i", 0.2984, 0.0382, 0.1313], ["Br", "2i", 0.1564, 0.874, 0.546]], "relaxed_in": "r²SCAN+rVV10", "starting_structure": "a measured one from the Crystallography Open Database"}, "values": {"r²SCAN_gap_without_the_coupling_eV": 3.67, "r²SCAN_gap_with_the_coupling_eV": 3.66, "valence_top_at": "zone-boundary point k = (0, 0, 0.5)", "conduction_bottom_at": "near k = (−0.08, 0.5, 0.17)", "valence_spin_splitting_meV": 0, "valence_spin_splitting_coefficient_α_eV_Å": 0, "conduction_spin_splitting_meV": 0, "conduction_spin_splitting_coefficient_α_eV_Å": 0}, "ground_state": {"method": "r²SCAN+rVV10", "program": "dft", "energy_above_hull_meV_per_atom": 229, "magnetic_order": "none"}, "notes_on_the_results": {"notes": ["Without the coupling, neither edge is a threefold level that lies clear of the other bands, so no split-off energy is given."]}, "run_times": {"this_property": ["r²SCAN single point, 2 runs (56 atoms): 9 s (18 k-points) and 25 s (80 k-points) on 16 vCPUs.", "r²SCAN single point with band energies, 2 runs (56 atoms, 18 k-points): 21 s (bands at 36 k-points) and 22 s (bands at 88 k-points) on 16 vCPUs (Intel Xeon).", "r²SCAN+SOC single point with band energies (56 atoms, 18 k-points, with a search for the band edges over many further k-points): 56 s on 16 vCPUs (Intel Xeon).", "Together these used 35 vCPU-minutes."]}}